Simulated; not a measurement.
{"material": "amorphous SiO₂/largely crystalline HfO₂ with an oxide layer of 75% V and 25% Sn", "family": "dipole layers between amorphous silica and largely crystalline hafnia", "design": {"dopant": "Sn", "codopant": "V", "share": 75}, "added_cations_1e14_per_cm2": {"Sn": 1.81, "V": 5.44}, "method": "Learned potentials made this structure. NEP89 quenched the two films, and PET-MAD relaxed them, and then, with every mass set to 25 u, melted the middle of the stack at 5000 K, held it at 3200 K for 4.5 ps, cooled it to 1400 K in 9 ps and then to 100 K, and relaxed it. r²SCAN at 500 eV (PAW, Γ point, dipole correction) then relaxed it for up to 12 steps, towards 0.12 eV/Å. Atoms tagged 0 stayed where the potentials put them, and those tagged 2 moved as one body. The undoped stacks' and crystalline oxides' values were calculated beforehand in the DFT code, with the same PAW files. A threshold shift is the vacuum step of a blank, which is the same stack with a layer of HfO₂, less this stack's.", "check_against_measurements": "This method missed its check: for six elements, differences between mean shifts were 0.32 V off, where 0.25 was allowed and predicting no change gives 0.44. That supports a large change's direction, and not its size. The other quantities are unchecked. No measured shift was compared for Sn. No measured shift was compared for V.", "limits": "There is no silicon channel, gate metal or fixed charge, and the layer was put at the interface by hand. The potentials have no explicit long-range electrostatics. PET-MAD's energies favour large dipoles more than r²SCAN's do, so it probably exaggerates differences between layers. The slab's free faces can set its gap. The melt's height is fixed by an assumed volume for each oxide, which the added thickness mostly repeats.", "note": "This is one small glass. Its step scatters from glass to glass by 0.6 to 1.2 V, depending on the layer, so only the mean of many is a prediction. A state's shares are as the DFT code divides it among the atoms, and another division would give other shares.", "zero_of_the_shifts": "The blank only adds HfO₂ to HfO₂, which should shift nothing, yet its vacuum step lies 0.26 ± 0.05 V from that of the stack with no layer, for an unknown cause. So the zero of these shifts is unsure by about that much, and those from the blank were mostly more negative than the measured ones. This layer's mean shift is negative from the blank and positive from the stack with no layer, so the calculation doesn't show which way it moves a threshold.", "threshold_shift_of_all_cells_V": {"mean": -0.144, "standard_error": 0.078, "cells": 119, "mean_from_the_stack_with_no_layer": 0.134}, "left_out_of_the_mean_because": "the gap was under 0.2 eV", "r2SCAN": {"vacuum_step_hafnia_less_silica_eV": -1.914, "slab_gap_eV": 0.028, "highest_filled_state_shares": {"Si": 0.02, "O": 0.98, "Hf": 0.0, "V": 0.0, "Sn": 0.0}, "lowest_empty_state_shares": {"Si": 0.0, "O": 0.22, "Hf": 0.03, "V": 0.75, "Sn": 0.0}, "threshold_shift_V": -0.003, "largest_force_left_eV_per_angstrom": 0.101, "dopants": {"Sn": {"effective_coordination_number": 4.08, "oxygen_bond_angstrom": 2.121, "share_of_its_oxygens_on_Si": 0.29, "share_of_its_oxygens_on_Hf": 0.43}, "V": {"effective_coordination_number": 4.14, "oxygen_bond_angstrom": 1.739, "share_of_its_oxygens_on_Si": 0.14, "share_of_its_oxygens_on_Hf": 0.55}}, "Si_O_Si_bridges": 45, "oxygens_on_one_Si": 7, "O_O_bonds": 1}, "structure_from_the_learned_potentials": {"cell_angstrom": [10.5, 10.5, 30.0], "elements": "Si Si O O Si O Si O O O O O Si O O O Si O O O O Si O O Si O O O O O Si O O O O O O Si O O Si O O O Si O O O O O O Si O Si O O O Si O Si Si O Si Si Si Si Si O Si O Si O O O O Hf O Hf O O Hf O O Hf Hf Hf O Hf Hf O Hf O O O O O O O O Hf Hf O O O Hf Hf O Hf O O O O O Hf O O Hf Hf O O O Hf O O O O O Hf O O O Hf Hf O O O O Hf Hf Hf O O O O O O V V O V O O O O V Sn O O O O O Sn V O O O O V O O O", "tags": "111011001010100101001111001110011000111011100111001000000111101000000110222122221111121121111222212122212212221121122211112111211122212211212121111111111111111111111111111", "positions_angstrom": [[0.727, 6.054, 12.71], [9.917, 3.642, 11.526], [9.648, 8.155, 9.772], [8.092, 8.083, 7.845], [0.031, 2.041, 8.936], [9.702, 6.479, 12.954], [3.524, 4.917, 7.87], [3.116, 3.634, 6.926], [1.544, 9.316, 9.59], [4.098, 6.416, 5.379], [4.094, 3.207, 11.403], [0.769, 2.7, 5.95], [10.483, 9.584, 9.827], [2.774, 8.664, 6.349], [2.64, 6.227, 7.512], [7.591, 1.511, 9.868], [5.498, 5.743, 6.011], [10.428, 2.559, 10.465], [1.29, 6.825, 5.423], [4.812, 10.078, 5.943], [3.645, 8.47, 10.718], [4.429, 4.635, 10.709], [0.629, 4.682, 11.842], [3.313, 0.636, 10.737], [6.309, 0.128, 6.137], [5.06, 5.32, 7.518], [7.226, 6.937, 13.86], [4.004, 5.907, 11.608], [3.454, 4.646, 9.43], [6.863, 2.955, 7.58], [2.055, 2.389, 6.906], [5.119, 2.023, 9.3], [3.758, 7.777, 13.324], [10.346, 6.828, 7.764], [1.585, 2.335, 8.464], [8.13, 5.674, 8.858], [8.716, 8.811, 12.909], [7.006, 0.561, 11.108], [6.015, 9.927, 10.048], [6.619, 6.899, 5.955], [9.367, 10.243, 12.577], [10.145, 0.432, 8.899], [7.672, 6.708, 11.304], [3.594, 10.123, 8.378], [2.75, 7.057, 6.118], [8.536, 4.281, 11.029], [6.019, 4.809, 10.361], [7.022, 9.4, 10.96], [6.418, 1.572, 5.378], [9.166, 7.465, 5.523], [5.697, 1.251, 11.802], [3.431, 10.082, 6.772], [10.021, 4.987, 6.012], [7.791, 7.989, 6.238], [2.642, 0.963, 6.408], [6.151, 4.342, 5.404], [6.517, 0.387, 7.722], [3.279, 7.344, 11.815], [1.657, 7.099, 11.894], [3.07, 9.764, 9.865], [4.514, 1.746, 10.798], [9.66, 3.036, 7.933], [7.532, 5.358, 10.39], [9.029, 7.041, 8.684], [10.364, 6.546, 6.153], [6.956, 3.012, 5.947], [6.589, 1.735, 8.608], [8.534, 3.008, 5.551], [9.867, 3.431, 6.358], [9.537, 2.985, 12.977], [8.322, 7.269, 12.693], [7.341, 9.453, 5.684], [5.842, 7.393, 24.616], [8.234, 9.142, 22.609], [3.034, 0.392, 24.564], [3.075, 5.785, 20.29], [5.513, 2.142, 22.805], [9.651, 0.388, 23.094], [5.841, 0.393, 24.616], [2.984, 9.143, 22.607], [8.037, 5.186, 17.244], [5.073, 6.387, 15.689], [7.409, 7.081, 16.69], [1.399, 3.308, 19.232], [4.526, 4.983, 17.47], [6.985, 9.142, 24.194], [8.529, 9.691, 15.818], [8.386, 2.222, 20.357], [4.4, 7.392, 23.09], [1.916, 7.585, 20.114], [3.031, 9.247, 20.561], [8.168, 0.768, 12.269], [6.651, 1.225, 16.682], [5.513, 5.642, 22.804], [2.984, 2.143, 22.607], [0.592, 0.389, 24.62], [2.984, 5.645, 22.607], [4.104, 4.026, 20.976], [8.282, 3.893, 24.568], [7.774, 5.312, 20.58], [1.737, 5.639, 24.194], [5.841, 3.893, 24.618], [0.262, 9.141, 22.806], [6.608, 1.513, 19.381], [6.987, 5.641, 24.195], [1.737, 2.14, 24.194], [9.344, 4.922, 15.851], [6.986, 2.141, 24.195], [0.592, 3.89, 24.622], [3.032, 3.892, 24.562], [0.748, 3.446, 17.484], [1.106, 0.24, 17.783], [8.234, 2.143, 22.61], [0.802, 4.858, 16.122], [9.529, 7.284, 20.991], [3.034, 7.392, 24.566], [9.649, 7.39, 23.095], [4.401, 3.893, 23.09], [4.347, 0.396, 20.985], [8.974, 5.769, 18.934], [6.739, 3.563, 20.752], [0.21, 6.87, 19.252], [0.262, 5.64, 22.808], [2.944, 1.819, 19.16], [2.979, 5.134, 16.101], [6.978, 7.203, 20.848], [0.261, 2.14, 22.809], [4.921, 2.29, 20.328], [1.138, 5.136, 20.12], [9.296, 3.924, 20.967], [0.593, 7.39, 24.619], [1.738, 9.139, 24.193], [9.65, 3.89, 23.095], [5.784, 8.967, 15.308], [8.283, 7.392, 24.569], [8.283, 0.391, 24.567], [5.005, 3.069, 18.377], [5.743, 7.521, 19.325], [4.401, 0.394, 23.091], [8.309, 8.861, 20.481], [5.512, 9.143, 22.804], [9.056, 0.272, 20.857], [8.234, 5.644, 22.609], [8.97, 0.561, 18.136], [6.38, 4.044, 16.67], [4.326, 7.551, 20.891], [6.59, 2.548, 17.782], [6.432, 7.443, 15.34], [3.666, 9.64, 18.648], [0.08, 0.122, 19.229], [1.319, 10.3, 20.361], [4.06, 6.635, 18.525], [8.11, 3.251, 18.337], [0.731, 6.375, 17.406], [10.174, 2.089, 14.298], [3.909, 9.97, 14.601], [9.107, 1.925, 15.654], [10.439, 1.912, 19.663], [1.405, 5.901, 14.214], [10.372, 10.083, 11.35], [3.034, 4.44, 18.706], [3.118, 6.841, 15.021], [8.362, 0.576, 16.563], [3.553, 0.907, 16.549], [10.341, 0.43, 13.736], [9.944, 8.906, 19.118], [6.916, 9.056, 19.078], [2.864, 0.502, 17.958], [2.87, 8.618, 15.752], [6.389, 5.655, 18.795], [0.988, 2.918, 14.822]]}, "structure_after_r2SCAN": {"cell_angstrom": [10.5, 10.5, 30.0], "elements": "Si Si O O Si O Si O O O O O Si O O O Si O O O O Si O O Si O O O O O Si O O O O O O Si O O Si O O O Si O O O O O O Si O Si O O O Si O Si Si O Si Si Si Si Si O Si O Si O O O O Hf O Hf O O Hf O O Hf Hf Hf O Hf Hf O Hf O O O O O O O O Hf Hf O O O Hf Hf O Hf O O O O O Hf O O Hf Hf O O O Hf O O O O O Hf O O O Hf Hf O O O O Hf Hf Hf O O O O O O V V O V O O O O V Sn O O O O O Sn V O O O O V O O O", "tags": "111011001010100101001111001110011000111011100111001000000111101000000110222122221111121121111222212122212212221121122211112111211122212211212121111111111111111111111111111", "positions_angstrom": [[0.681, 5.993, 12.696], [9.875, 3.59, 11.508], [9.643, 8.148, 9.772], [8.092, 8.083, 7.845], [0.03, 2.026, 8.919], [9.66, 6.425, 12.941], [3.524, 4.917, 7.87], [3.116, 3.634, 6.926], [1.542, 9.313, 9.591], [4.098, 6.416, 5.379], [4.065, 3.209, 11.401], [0.769, 2.7, 5.95], [10.479, 9.577, 9.803], [2.774, 8.664, 6.349], [2.64, 6.227, 7.512], [7.574, 1.47, 9.873], [5.498, 5.743, 6.011], [10.404, 2.512, 10.457], [1.29, 6.825, 5.423], [4.812, 10.078, 5.943], [3.603, 8.473, 10.766], [4.413, 4.629, 10.701], [0.587, 4.624, 11.834], [3.298, 0.64, 10.728], [6.309, 0.128, 6.137], [5.06, 5.32, 7.518], [7.177, 6.869, 13.833], [4.001, 5.902, 11.603], [3.432, 4.652, 9.428], [6.863, 2.955, 7.58], [2.055, 2.389, 6.906], [5.117, 2.033, 9.299], [3.677, 7.692, 13.363], [10.346, 6.828, 7.764], [1.585, 2.335, 8.464], [8.13, 5.674, 8.858], [8.69, 8.754, 12.888], [6.952, 0.52, 11.108], [5.96, 9.903, 10.054], [6.619, 6.899, 5.955], [9.325, 10.188, 12.544], [10.149, 0.417, 8.862], [7.646, 6.679, 11.282], [3.594, 10.123, 8.378], [2.75, 7.057, 6.118], [8.505, 4.245, 11.008], [6.0, 4.786, 10.343], [6.858, 9.352, 11.072], [6.418, 1.572, 5.378], [9.166, 7.465, 5.523], [5.675, 1.274, 11.797], [3.431, 10.082, 6.772], [10.021, 4.987, 6.012], [7.791, 7.989, 6.238], [2.642, 0.963, 6.408], [6.151, 4.342, 5.404], [6.517, 0.387, 7.722], [3.239, 7.312, 11.825], [1.62, 7.037, 11.891], [3.071, 9.76, 9.869], [4.497, 1.753, 10.789], [9.66, 3.036, 7.933], [7.512, 5.334, 10.366], [9.029, 7.041, 8.684], [10.364, 6.546, 6.153], [6.956, 3.012, 5.947], [6.589, 1.735, 8.608], [8.534, 3.008, 5.551], [9.867, 3.431, 6.358], [9.483, 2.919, 12.953], [8.283, 7.218, 12.675], [7.341, 9.453, 5.684], [5.623, 7.182, 24.586], [8.016, 8.93, 22.578], [2.816, 0.181, 24.533], [2.888, 5.579, 20.258], [5.294, 1.931, 22.774], [9.433, 0.178, 23.064], [5.623, 0.182, 24.586], [2.766, 8.932, 22.576], [7.889, 4.973, 17.195], [4.984, 6.218, 15.634], [7.313, 6.896, 16.653], [1.244, 3.096, 19.197], [4.39, 4.782, 17.467], [6.767, 8.93, 24.163], [8.427, 9.52, 15.769], [8.216, 2.024, 20.307], [4.181, 7.181, 23.059], [1.72, 7.371, 20.11], [2.833, 9.039, 20.532], [8.125, 0.709, 12.268], [6.508, 1.005, 16.651], [5.294, 5.43, 22.774], [2.765, 1.932, 22.576], [0.374, 0.178, 24.589], [2.765, 5.434, 22.577], [3.896, 3.798, 20.944], [8.064, 3.682, 24.538], [7.587, 5.115, 20.538], [1.519, 5.428, 24.164], [5.623, 3.682, 24.587], [0.044, 8.93, 22.776], [6.446, 1.313, 19.358], [6.768, 5.43, 24.164], [1.519, 1.929, 24.164], [9.225, 4.744, 15.823], [6.768, 1.93, 24.164], [0.373, 3.679, 24.592], [2.814, 3.681, 24.532], [0.608, 3.302, 17.459], [0.951, 0.006, 17.737], [8.015, 1.932, 22.579], [0.683, 4.733, 16.111], [9.315, 7.063, 20.957], [2.815, 7.182, 24.535], [9.431, 7.179, 23.064], [4.182, 3.682, 23.06], [4.16, 0.187, 20.963], [8.796, 5.563, 18.89], [6.543, 3.385, 20.706], [0.024, 6.665, 19.23], [0.043, 5.429, 22.777], [2.782, 1.594, 19.112], [2.857, 4.992, 16.093], [6.776, 7.002, 20.796], [0.043, 1.929, 22.779], [4.742, 2.079, 20.286], [0.955, 4.926, 20.07], [9.104, 3.729, 20.938], [0.375, 7.179, 24.589], [1.52, 8.928, 24.163], [9.431, 3.679, 23.065], [5.697, 8.811, 15.329], [8.064, 7.181, 24.538], [8.065, 0.18, 24.536], [4.843, 2.854, 18.333], [5.547, 7.342, 19.282], [4.183, 0.182, 23.061], [8.115, 8.666, 20.443], [5.294, 8.932, 22.773], [8.868, 0.071, 20.821], [8.015, 5.433, 22.579], [8.824, 0.386, 18.078], [6.236, 3.826, 16.63], [4.134, 7.332, 20.867], [6.429, 2.343, 17.74], [6.344, 7.292, 15.314], [3.528, 9.417, 18.638], [-0.108, -0.082, 19.179], [1.148, 10.093, 20.32], [3.868, 6.441, 18.494], [7.945, 3.065, 18.317], [0.592, 6.245, 17.383], [10.065, 1.998, 14.282], [3.821, 9.823, 14.627], [8.941, 1.792, 15.59], [10.271, 1.712, 19.627], [1.328, 5.814, 14.208], [10.342, 10.074, 11.326], [2.885, 4.237, 18.681], [3.038, 6.708, 15.034], [8.232, 0.412, 16.494], [3.426, 0.677, 16.535], [10.292, 0.353, 13.726], [9.748, 8.701, 19.088], [6.727, 8.877, 19.058], [2.703, 0.26, 17.929], [2.786, 8.472, 15.783], [6.196, 5.477, 18.713], [0.888, 2.788, 14.834]]}, "run_times": ["melt and quench of 2 cells with the learned potential PET-MAD, 64 runs (171 atoms): 2,137 to 6,844 s each on 4 vCPUs (AMD EPYC, Intel Xeon).", "r²SCAN relaxation, 128 runs (171 atoms): 112 to 1,856 s each on 16 vCPUs (AMD EPYC, Intel Xeon).", "HSE06 single point, 4 runs (171 atoms): 634 to 1,281 s each on 16 vCPUs (AMD EPYC, Intel Xeon)."]}